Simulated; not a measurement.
{"formula": "Ca4SnTe5", "space_group": "I4/mmm", "property": "spin–orbit splittings at the band edges", "method": {"name": "r²SCAN with spin–orbit coupling", "program": "dft", "known_error": "In our tests on 11 semiconductors with no atom heavier than tellurium, r²SCAN's split-off energies were typically 5% under the measured ones (in Carrier and Wei, arXiv:cond-mat/0403409), while its gaps are usually too narrow, and its spin splittings have had only one test against measurement (Sakano et al., arXiv:1205.3005)."}, "notes": ["The bands, and so the gap, were made self-consistent with spin–orbit coupling, with no atom moved.", "The crystal has an inversion, which with time reversal keeps every level twofold, so no band's spins are split.", "Coordinates of k are in the reciprocal axes of the conventional cell.", "The remaining notes are on the crystal's structure and ground state.", "Without spin–orbit coupling, a narrow gap in r²SCAN+rVV10 of a compound of Sb, Te, Hg or Tl can be too wide as well as too narrow.", "With spin–orbit coupling a gap in r²SCAN+rVV10 is usually too narrow, so it needn't be nearer the real one than the gap without."], "values": {"r²SCAN_gap_without_the_coupling_eV": 0.85, "r²SCAN_gap_with_the_coupling_eV": 0.7, "valence_top_at": "near k = (0.5, 0, 0.04)", "conduction_bottom_at": "near k = (0.5, 0, 0.04)", "valence_spin_splitting_meV": 0, "valence_spin_splitting_coefficient_α_eV_Å": 0, "conduction_spin_splitting_meV": 0, "conduction_spin_splitting_coefficient_α_eV_Å": 0}, "structure": {"cell": {"a": 4.487, "c": 31.831}, "sites": [["Ca", "4e", 0, 0, 0.2003], ["Ca", "4e", 0, 0, 0.3999], ["Sn", "2a", 0, 0, 0], ["Te", "2b", 0, 0, 0.5], ["Te", "4e", 0, 0, 0.1001], ["Te", "4e", 0, 0, 0.3]], "relaxed_in": "r²SCAN+rVV10", "starting_structure": "a calculated one from the Alexandria database"}, "ground_state": {"method": "r²SCAN+rVV10", "program": "dft", "energy_above_hull_meV_per_atom": 9, "magnetic_order": "none"}, "notes_on_the_results": {"notes": ["Without the coupling, neither edge is a threefold level that lies clear of the other bands, so no split-off energy is given."]}, "run_times": {"this_property": ["r²SCAN single point, 2 runs (10 atoms): 7 s (25 k-points) and 18 s (144 k-points) on 4 vCPUs (AMD EPYC).", "r²SCAN single point with band energies, 6 runs (10 atoms, 81 k-points): from 15 s (bands at 10 k-points) to 26 s (bands at 40 k-points) on 4 vCPUs (AMD EPYC), summing to 2.0 min.", "r²SCAN+SOC single point with band energies (10 atoms, 49 k-points, with a search for the band edges over many further k-points): 47 s on 16 vCPUs (AMD EPYC).", "Together these used 22 vCPU-minutes."]}}